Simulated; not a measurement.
{"formula": "CuInSeS", "space_group": "Cc", "property": "point defect", "of": {"defect": "N on S's site"}, "method": {"name": "DD-RSH-CAM supercell at one k-point, with the atoms held where r²SCAN left them after a search in PBEsol, and corrected for its size", "program": "VASP 6.6.1, with our DFT code for the band gap and the permittivities, and pydefect 0.10.1 for the correction", "known_error": "Four deep acceptors' levels were 0.4 to 1.2 eV deeper than measured."}, "notes": ["Charges from +1 to −1 were calculated, in a supercell of 48 atoms whose images lie 10.6 Å apart. There, at one mean-value k-point, away from Γ, VASP relaxed eight defect structures with PBEsol, and then, with r²SCAN, the best at each charge that the defect held. A relaxation stops, often at its first step in the second functional, once it is predicted to gain under 4 meV more in the first or 8 meV in the second, and that gain is counted. One that runs out of steps may have up to 50 meV left. The size correction (after Kumagai and Oba) uses a static permittivity of 11.5 to 12.0 by axis, from our DFT code's perturbation theory with r²SCAN. That functional gives this crystal a direct gap of only 0.25 eV, so the permittivity is a rough one, from a coarse k-mesh that avoids the points of high symmetry.", "Only the nearest neighbours are listed, so longer bonds may be left out.", "The remaining notes are on the crystal's structure and ground state.", "r²SCAN puts Cu's and Ag's filled d levels too high, so such a compound's gap is typically 0.6 to 1.1 eV too narrow, and can close."], "caution": "Some of these results are doubtful; see the notes after them.", "values": {"host_band_gap_eV": 1.38, "stable_charges": [0, -1], "transition_levels": [{"charges": "0/-1", "above_valence_band_eV": 0.94, "below_conduction_band_eV": 0.44}]}, "structure": {"cell": {"a": 8.006, "b": 8.007, "c": 6.958, "beta": 125.06}, "sites": [["Cu", "4a", 0, 0.1088, 0], ["In", "4a", 0.0193, 0.3709, 0.4992], ["Se", "4a", 0.3713, 0.1419, 0.2489], ["S", "4a", 0.401, 0.3873, 0.7497]], "relaxed_in": "r²SCAN", "starting_structure": "a calculated one from the Open Quantum Materials Database"}, "ground_state": {"method": "r²SCAN", "program": "our DFT code", "energy_above_hull_meV_per_atom": 2, "magnetic_order": "none"}, "notes_on_the_results": {"notes": ["Those differ slightly, which adds to the error of any difference between the runs, and can by itself fail a check.", "VASP then ran DD-RSH-CAM on two of the defect's structures and on the perfect cell, with the atoms held. Those are the states that were stable in r²SCAN or might become so, and the hybrid hasn't tested any other charge. The valence-band top is the perfect cell's highest level, moved by r²SCAN's step from its k-point to the true top, and the gap of 1.4 eV is DD-RSH-CAM's by our DFT code. DD-RSH-CAM's share of exact exchange falls from 100% at short range to 10% at long range, which is the inverse of the crystal's electronic permittivity, and is half way between at 0.4 Å. In our tests DD-RSH-CAM gives Cu₂O its measured gap, but makes those of CuCl, CuBr and CuI 0.5 to 0.8 eV too wide.", "As the Fermi level rises through the gap, the defect's charge goes from 0 to −1. (0/−1) lies 0.94 eV above the valence-band top and 0.44 eV below the conduction-band bottom. No positive state was found to be stable in the gap.", "Counting from the valence-band top, the study from r²SCAN's energies, in HSE06's gap of 1.0 eV, has (0/−1) shallow, about 0.05 eV from the valence-band top by a hydrogen-like model.", "At a charge of −1, it has 2 Cu at 1.95 Å and 2 In at 2.12 Å, where S had 2 Cu at 2.29 Å and 2 In at 2.51 Å. At a charge of 0, with one unpaired electron and 91% of the atoms' spin on one Cu, it has 2 Cu at 1.95 Å and 2 In at 2.14 Å, where S had 2 Cu at 2.29 Å and 2 In at 2.51 Å.", "At a charge of 0, DD-RSH-CAM leaves a force of 1.3 eV/Å, net of any in the perfect cell, on an atom, so that state might gain up to some tenths of an eV by relaxing."]}, "run_times": {"this_property": ["Our DFT code, r²SCAN DFPT permittivity and Born charges with their ground state (8 atoms, 200 k-points, 847-point k-mesh for the density and further k-points of its own for the field's response): 1.8 min on 16 vCPUs (AMD EPYC).", "Our DFT code, RPA@r²SCAN dielectric matrix at one q-point with its ground state (8 atoms, 4 k-points, 762 empty bands, 150 eV screening cutoff): 23 s on 16 vCPUs (Intel Xeon).", "Our DFT code, DD-RSH-CAM single point (8 atoms, 75 k-points): 2.2 min on 16 vCPUs (AMD EPYC).", "Our DFT code, DD-RSH-CAM's screened stand-in single point with band energies (8 atoms, 75 k-points, bands at 1 k-point): 1.9 min on 16 vCPUs (Intel Xeon).", "Our DFT code, r²SCAN single point (8 atoms, 60 k-points): 11 s on 4 vCPUs (AMD EPYC).", "Our DFT code, HSE06 single point with band energies (8 atoms, 75 k-points, bands at 1 k-point): 77 s on 16 vCPUs (AMD EPYC).", "Our DFT code, r²SCAN single point with band energies (8 atoms, 5×5×5 k-mesh, bands at 4 k-points): 16 s on 4 vCPUs (AMD EPYC).", "Our DFT code, r²SCAN DFPT permittivity and Born charges with their ground state (8 atoms, 48 k-points): 2.9 min on 16 vCPUs (AMD EPYC).", "Our DFT code, r²SCAN DFPT Γ-point phonons with their ground state (8 atoms, 48 k-points): 13 min on 16 vCPUs (AMD EPYC).", "pydefect, finite-size charge corrections, 8 runs: 2 to 3 s each on 4 vCPUs (AMD EPYC), summing to 17 s.", "Its runs, timed or not, include those on the perfect crystal, and the semilocal search for the defect's structures."]}}